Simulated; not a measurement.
{"formula": "CaCrAl11", "space_group": "C2/m", "property": "altermagnetism and spin splitting", "method": {"name": "r²SCAN", "program": "dft", "known_error": "Its classing of a given order agreed with a second analysis for all 137 antiferromagnets in our tests, so it is as sure as the calculated order and structure."}, "notes": ["The remaining notes are on the crystal's structure and ground state.", "r²SCAN puts the magnetic metals Cr, Fe and Co too low in energy beside many of their compounds, so one that has been made can seem unstable, most of all where that element is among its competing phases.", "r²SCAN can give a metal moments that are too large, or that the real one lacks, and can choose the wrong order."], "values": {"is_altermagnet": false, "largest_spin_moment_within_a_sphere_μB": 2.31}, "structure": {"cell": {"a": 5.23, "b": 12.858, "c": 7.086, "beta": 111.58}, "sites": [["Ca", "2a", 0, 0, 0], ["Cr", "2d", 0, 0.5, 0.5], ["Al", "2c", 0, 0, 0.5], ["Al", "4e", 0.25, 0.25, 0], ["Al", "8j", 0.1062, 0.3908, 0.2253], ["Al", "8j", 0.1921, 0.1734, 0.3602]], "relaxed_in": "r²SCAN", "starting_structure": "a calculated one from the Alexandria database"}, "ground_state": {"method": "r²SCAN", "program": "dft", "energy_above_hull_meV_per_atom": 30, "magnetic_order": "antiferromagnetic"}, "notes_on_the_results": {"notes": ["In the calculated order, spins are parallel out to 6.94 Å, and opposed in all of the Cr–Cr pairs at 7.09 Å and in all at 9.21 Å. The real crystal's pattern can be another.", "It isn't an altermagnet, since a translation takes one spin's atoms to the other's, which makes the two spins' bands the same at every k-point. None of the orders that were searched is one."]}}